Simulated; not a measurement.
{"formula": "GdNi2O4", "space_group": "C2/c", "property": "magnetic ordering temperature, exchange couplings and magnons", "method": {"name": "r²SCAN+U (U = 2.4 eV on Ni) fit to collinear orders' energies, with a classical Monte Carlo", "program": "The DFT code and UppASD 6.0.2", "known_error": "On oxides and fluorides with a U it was mostly too low, and came within a quarter of the measured ordering temperature for 7 of 9 in our first test but only 1 of 11 in a second, where it gave 0.1 to 2 times the measured one, and it was far too high for a ferromagnetic iodide."}, "notes": ["These values belong to the calculated collinear order, which may well not be the real one, and another order would have others.", "The couplings are from the energies of collinear orders, with the relaxed crystal held. 25 runs were made, in cells of up to 28 atoms. The k-meshes have 32 to 60 points.", "The model leaves out anisotropy, which can hold a collinear order against a small gain.", "The Curie–Weiss temperature is much rougher than an ordering temperature, and can have the wrong sign where couplings compete.", "A coupling's neighbours are the number of such pairs that an atom of its first site has, on average.", "With a U the couplings and magnons may still be too strong. Classical spins order too low, which can hide that in the temperature.", "An element's sites are numbered as they come in the structure.", "The remaining notes are on the crystal's structure and ground state.", "In our tests on oxides, the gap in r²SCAN with a U missed measured ones by 0.5 eV on average, and was about as often too wide as too narrow.", "r²SCAN+U can choose the wrong magnetic order, or give one to a crystal that really has none.", "With a U, an order of the d orbitals can distort a crystal far more than it really does."], "caution": "Some of these results are doubtful; see the notes after them.", "structure": {"cell": {"a": 7.392, "b": 9.71, "c": 5.692, "beta": 130.28}, "sites": [["Gd", "4e", 0, 0.372, 0.25], ["Ni", "4a", 0, 0, 0], ["Ni", "4c", 0.25, 0.25, 0], ["O", "8f", 0.109, 0.1813, 0.5893], ["O", "8f", 0.2043, 0.4356, 0.7901]], "relaxed_in": "r²SCAN+U (U = 2.4 eV on Ni)", "starting_structure": "a guess, made by putting other elements into another crystal's structure, and relaxing or resizing it with learned potentials"}, "values": {"neel_temperature_K": null, "mean_field_temperature_K": null, "curie_weiss_temperature_K": -0.76, "model_keeps_the_order": false, "magnon_bandwidth_meV": null, "mean_spins_with_what_they_induce_μB": {"Gd": 7.0, "Ni1": 1.0, "Ni2": 2.0}, "chief_couplings": [{"pair": "Ni1–Ni1", "distance_Å": 2.85, "neighbours": 2, "spins": "opposed", "J_meV": -0.74}, {"pair": "Ni2–Ni2", "distance_Å": 2.86, "neighbours": 2, "spins": "opposed", "J_meV": -0.97}, {"pair": "Ni1–Ni2", "distance_Å": 3.05, "neighbours": 2, "spins": "opposed", "J_meV": -2.45}, {"pair": "Ni1–Ni2", "distance_Å": 3.26, "neighbours": 2, "spins": "parallel", "J_meV": 4.67}, {"pair": "Gd–Ni2", "distance_Å": 3.2, "neighbours": 2, "spins": "half opposed", "J_meV": -0.78}, {"pair": "Gd–Ni2", "distance_Å": 3.58, "neighbours": 2, "spins": "half opposed", "J_meV": 1.52}, {"pair": "Gd–Ni2", "distance_Å": 4.9, "neighbours": 2, "spins": "half opposed", "J_meV": 0.56}, {"pair": "Gd–Ni1", "distance_Å": 3.23, "neighbours": 2, "spins": "half opposed", "J_meV": -1.14}, {"pair": "Gd–Ni1", "distance_Å": 3.61, "neighbours": 2, "spins": "half opposed", "J_meV": 0.96}, {"pair": "Gd–Ni1", "distance_Å": 3.88, "neighbours": 2, "spins": "half opposed", "J_meV": 0.35}, {"pair": "Gd–Gd", "distance_Å": 3.71, "neighbours": 2, "spins": "opposed", "J_meV": -0.98}]}, "ground_state": {"method": "r²SCAN+U", "program": "dft", "energy_above_hull_meV_per_atom": 118, "magnetic_order": "antiferromagnetic"}, "notes_on_the_results": {"notes": ["They are fitted to E = −Σ J e·e over pairs of unit vectors, so a positive J favours parallel spins. There are 16 couplings, out to 4.9 Å, which take in those of longer bonds. Of the couplings, 5 are too small to tell from none, and taken as none. The fit misses the energies by 0.21 meV per spin, where those energies span 9.3 meV per spin. So large a misfit could hide weak couplings that matter, so the results are rough.", "All of one atom's couplings add up to: Gd +1.96, Ni1 +15.7, Ni2 +16.2 meV. In such a sum each counts as positive where it favours this order. In the model, parallel spins lie 4.1 meV per spin above this order, with the structure held.", "Cooled in UppASD, the model ends in a spiral or canted state, 1.6 meV per spin below this order. That gain is 21.6% of the cooled state's energy. In that state the Gd–Ni1 pairs at 3.23 Å that are parallel in this order have a mean cosine of −0.87, and the Gd–Ni2 pairs at 3.58 Å that are opposed in this order have a mean cosine of +0.71.", "In a classical Monte Carlo (UppASD) the cooled state orders at 32 K, against 62 K in mean field. Since that state isn't the collinear order that was calculated, neither of its temperatures is given as a value.", "With the same couplings, quantum spins that all had one S would have mean-field and Curie–Weiss temperatures (S + 1)/S times as large as these classical ones. But the model's moments differ in size, and if the real spins do too, no such factor holds.", "The remaining notes are on the crystal's structure and ground state.", "The crystal's relaxation began in space group I4_1/a with 14 atoms in the primitive cell, and didn't keep that symmetry."]}, "run_times": {"this_property": ["r²SCAN+U single point, 9 runs (14 atoms, 60 k-points, spin-polarised): 23 to 34 s each on 4 vCPUs (AMD EPYC), summing to 4.0 min.", "r²SCAN+U single point, 16 runs (28 atoms, spin-polarised): from 13 s to 38 s (both of those: 32 k-points) on 16 vCPUs, summing to 6.4 min.", "UppASD, classical Heisenberg Monte Carlo temperature scan with the model's ground state (6 spins and 38 couplings per cell, supercells of some thousands of spins): 35 s on 16 vCPUs (AMD EPYC).", "Together these used 2.1 vCPU-hours."]}}